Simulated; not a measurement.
{"formula": "Dy2O3", "space_group": "Ia-3", "property": "a dopant's or impurity's charge states, levels and formation energy", "of": {"defect": "Cd on Dy's site", "site": ["Dy", "8a", 0, 0, 0]}, "series": ["Guests on Dy's site in Dy2O3 (Ia-3)", "Cd on Dy's site in different crystals"], "results": {"r²SCAN": {"method": {"name": "r²SCAN supercell at one k-point, searched from several starting structures in PBEsol, corrected for its size, and set against HSE06's band edges, with the energies of the states that are stable or nearly so from a larger supercell of 160 atoms", "program": "VASP 6.6.1 for the supercells and the alignment of the band edges, and our DFT code for the host's permittivities, gap in HSE06 and competing phases, with our own scripts for the search, the relaxations and the size correction", "known_error": "As it's run here, 23 levels of single acceptors were 0.20 eV from measured ones on average, or 48% of their mean depth, and mostly too deep. It gave no value for 1 more, which may be the harder ones. The tests of the method as it's run here weren't blind: the calculation, and our rules for which values count, were refined after results on those cases had been seen, though nothing was fitted to them. With earlier builds and no larger supercell, a blind test missed our pass mark on 15 acceptors, whose depths were 0.20 eV from measured ones on average (75% of the mean depth), and mostly too large. Formation energies were checked only for 8 interstitial 3d metals in Si, and were 0.43 eV (16%) from measured ones on average, and mostly too low.", "formation_energies": "They are VASP's, all lowered by 0.30 eV, which is our DFT code's difference from it on single points at a charge of −1, each with its own elements. That is because VASP's PAW files here are lighter. For these runs in our DFT code, VASP's structures were stretched evenly by 0.67% in length, to its own lattice for this crystal. The codes' difference can change with the guest's valence and bonds, so at another charge most of that shift may not apply."}, "values": {"host_band_gap_in_HSE06_eV": 5.45, "stable_charges": null, "transition_levels": [{"charges": "0/-1", "above_valence_band_eV": null, "below_conduction_band_eV": null}, {"charges": "-1/-3", "above_valence_band_eV": 5.35, "below_conduction_band_eV": 0.11}], "formation_energy_with_fermi_level_at_valence_band_top_eV": {"0": null, "-1": 3.0, "-2": 8.66, "-3": 13.69}, "formation_energy_with_fermi_level_in_mid_gap_eV": 0.28, "growth_for_these_energies": {"favours_the_defect": "most", "chemical_potentials_from_elements_at_0_K_eV": {"Cd": -1.42, "Dy": -7.83}, "in_equilibrium_with": ["O₂ gas at 1000 K and 1 bar", "solid CdO from the Materials Project"]}}, "bader_charges": {"method": "Bader's partition of r²SCAN's density in our DFT code, on VASP's structures and spins, in units of e. They are usually much smaller than formal charges. For these runs in our DFT code, VASP's structures were stretched evenly by 0.67% in length, to its own lattice for this crystal.", "by_the_cell's_charge": {"+1": {"guest": 1.39, "atom_that_it_replaces": 2.17, "nearest_neighbours": [{"element": "O", "count": 6, "mean_charge": -1.26, "in_the_perfect_crystal": -1.44}]}, "−1": {"guest": 1.28, "atom_that_it_replaces": 2.17, "nearest_neighbours": [{"element": "O", "count": 6, "mean_charge": -1.4, "in_the_perfect_crystal": -1.44}]}, "−3": {"guest": 0.13, "atom_that_it_replaces": 2.17, "nearest_neighbours": [{"element": "O", "count": 6, "mean_charge": -1.42, "in_the_perfect_crystal": -1.44}]}}}, "second_code": {"method": "Our DFT code repeated the stable states in r²SCAN as single points on VASP's structures and spins, with its own PAW files and its own energies of the elements. It then searched each for a lower electronic state, with the spin free and the atoms held. The structures, the band edges, any change in a larger supercell and any hydrogen-like estimate are taken from the first calculation, so those aren't checked. For these runs in our DFT code, VASP's structures were stretched evenly by 0.67% in length, to its own lattice for this crystal.", "levels_above_valence_band": {"(−1/−3)": {"VASP_eV": 5.35, "dft_eV": 5.32, "difference_as_percent_of_the_gap": -0.6}}, "formation_energy_from_the_elements_in_mid_gap": {"VASP_eV": 6.99, "dft_eV": 6.69, "difference_as_percent": -4.3}, "search_by_charge": {"+1": "It found no state more than 0.05 eV lower.", "−1": "It found no state more than 0.05 eV lower.", "−3": "It found no state more than 0.05 eV lower."}}}, "HSE06": {"method": {"name": "HSE06 supercell at one k-point, with the atoms relaxed from where r²SCAN left them after a search in PBEsol, and also from where the other hybrid did, and corrected for its size, with r²SCAN's changes of energy in a larger supercell of 160 atoms", "program": "Our DFT code, after the semilocal runs in VASP 6.6.1, with our own scripts for the search, the relaxations and the size correction", "known_error": "As it's run here, 22 levels of single acceptors were 0.12 eV from measured ones on average, or 29% of their mean depth. It gave no value for 2 more, which may be the harder ones. The tests of the method as it's run here weren't blind: the calculation, and our rules for which values count, were refined after results on those cases had been seen, though nothing was fitted to them."}, "values": {"host_band_gap_eV": 5.46, "stable_charges": null, "transition_levels": [{"charges": "+1/-1", "above_valence_band_eV": null, "below_conduction_band_eV": null}]}}, "DD-RSH-CAM": {"method": {"name": "DD-RSH-CAM supercell at one k-point, with the atoms relaxed from where r²SCAN left them after a search in PBEsol, and also from where the other hybrid did, and corrected for its size, with r²SCAN's changes of energy in a larger supercell of 160 atoms", "program": "Our DFT code, after the semilocal runs in VASP 6.6.1, with our own scripts for the search, the relaxations and the size correction", "known_error": "As it's run here, 20 levels of single acceptors were 0.53 eV from measured ones on average, or 122% of their mean depth, and mostly too deep. We count that as a miss. It gave no value for 4 more, which may be the harder ones. The tests of the method as it's run here weren't blind: the calculation, and our rules for which values count, were refined after results on those cases had been seen, though nothing was fitted to them."}, "values": {"host_band_gap_eV": 6.73, "stable_charges": null, "transition_levels": [{"charges": "+1/-1", "above_valence_band_eV": null, "below_conduction_band_eV": null}, {"charges": "-1/-3", "above_valence_band_eV": 6.52, "below_conduction_band_eV": 0.21}]}}}, "agreement": "This defect has no settled list of stable charges in r²SCAN, HSE06 or DD-RSH-CAM, so the functionals aren't compared on those, or on whether it has donor or acceptor levels. The one level that can be compared is (−1/−3): r²SCAN and DD-RSH-CAM put it 98% and 97% of the way up their gaps, and differ by 1% of the gap. Levels that aren't settled in r²SCAN, HSE06 and DD-RSH-CAM are left out of this comparison, and may differ more. These results aren't independent: the hybrids start from r²SCAN's structures and spins, or from each other's, and try no other charge, and r²SCAN takes HSE06's band edges. At a charge of +1 the two hybrids ended in different structures. Each tried the other's only where its notes say so, and no value of r²SCAN's comes from either.", "formation_energy_from_the_elements_in_mid_gap": {"about": "The guest comes from its element at 0 K, and any atom that it replaces returns to its own, so no compound limits their chemical potentials. The Fermi level is in the middle of HSE06's gap, and each method has its own lowest charge there. The elements have r²SCAN's structures and magnetic orders in each method, but for weak moments and moves worth under 0.05 eV, and any change that r²SCAN found in a larger supercell is added in each. Unless it's noted otherwise, the r²SCAN and rev-vdW-DF2 values are VASP's, shifted by our DFT code's difference from it on single points in r²SCAN. The HSE06 value comes from the same code and supercells as its levels, with no dispersion forces. The rev-vdW-DF2 value comes from single points in VASP on r²SCAN's structures and spins, at each charge within 0.5 eV of the lowest in r²SCAN. HSE06's and rev-vdW-DF2's formation energies haven't been checked against measurements. The shift of VASP's values is 0.30 eV downwards. The 4f electrons of Dy are held in the core, in the metal too, which may move all these values alike by some tenths of an eV.", "r²SCAN": {"program": "VASP, shifted towards our DFT code", "charge": -1, "energy_eV": 6.69}, "HSE06": {"no_value": "It isn't settled in this method."}, "rev-vdW-DF2": {"program": "VASP, shifted towards our DFT code", "charge": -1, "energy_eV": 6.5}, "agreement": {"on_the_sign": "they agree", "spread_eV": 0.19, "spread_as_percent_of_the_mean_size": 3}}, "explaining_quantities": {"about": "These are for the first supercell, and the charges that came out stable, except those whose energy is only an estimate. Each functional relaxes from the last one's structure, and stops once it's predicted to gain under 8 meV more (16 in r²SCAN, after its first step), so distances may be a few hundredths of an Å off its own minimum, or still the last one's. One k-point can split bonds that should be equal, by as much as 6% for a soft centre in a narrow gap, and so a splitting of that size doesn't show a real distortion. A guest's move off its site may be false too. Orbitals are Kohn–Sham ones at the supercell's one k-point, which misses the band edges, and count from that functional's own valence-band top with no correction for the cell's charge, so they aren't transition levels. The nearest atoms needn't all be bonded.", "host_band_edges_on_r²SCAN's_structure_with_the_mean_potentials_aligned": {"r²SCAN": {"valence_band_top_eV": 0.0, "conduction_band_bottom_eV": 4.52}, "HSE06": {"valence_band_top_eV": -0.75, "conduction_band_bottom_eV": 4.7}}, "host_static_permittivity_in_r²SCAN_principal_values": [12.7, 12.7, 12.7], "r²SCAN": {"moments_and_shares": "within VASP's atomic spheres", "nearest_atoms_of_the_replaced_atom_Å": {"O": [2.28, 2.28, 2.28, 2.28, 2.28, 2.28]}, "by_charge": {"+1": {"is_settled": false, "nearest_atoms_Å": {"O": [2.28, 2.27, 2.27, 2.28, 2.28, 2.28]}, "guest_off_its_site_Å": 0.0, "largest_move_of_a_host_atom_Å": 0.03, "the_cell's_moment_μB": 2, "moment_on_the_guest_μB": 0.12, "highest_filled_orbital": {"eV": -0.04, "percent_on_the_guest": 0}, "lowest_empty_orbital": {"eV": 0.28, "percent_on_the_guest": 10}}, "-1": {"is_settled": false, "no_atom_moved_in_this_functional": true, "nearest_atoms_Å": {"O": [2.36, 2.37, 2.37, 2.38, 2.38, 2.39]}, "guest_off_its_site_Å": 0.01, "largest_move_of_a_host_atom_Å": 0.1, "the_cell's_moment_μB": 0, "highest_filled_orbital": {"eV": 0.2, "percent_on_the_guest": 8}, "lowest_empty_orbital": {"eV": 4.76, "percent_on_the_guest": 14}}, "-3": {"is_settled": false, "no_atom_moved_in_this_functional": true, "nearest_atoms_Å": {"O": [2.64, 2.64, 2.65, 2.93, 2.93, 2.94]}, "guest_off_its_site_Å": 0.82, "largest_move_of_a_host_atom_Å": 0.61, "the_cell's_moment_μB": 0, "highest_filled_orbital": {"eV": 3.08, "percent_on_the_guest": 39}, "lowest_empty_orbital": {"eV": 5.05, "percent_on_the_guest": 3}}}}, "HSE06": {"moments_and_shares": "Hirshfeld's and Voronoi's, in our DFT code", "nearest_atoms_of_the_replaced_atom_Å": {"O": [2.28, 2.28, 2.28, 2.28, 2.28, 2.28]}, "by_charge": {"+1": {"is_settled": false, "nearest_atoms_Å": {"O": [2.21, 2.21, 2.21, 2.21, 2.21, 2.21]}, "guest_off_its_site_Å": 0.0, "largest_move_of_a_host_atom_Å": 0.08, "the_cell's_moment_μB": 2, "moment_on_the_guest_μB": 0.17, "highest_filled_orbital": {"eV": 0.04, "percent_on_the_guest": 2}, "lowest_empty_orbital": {"eV": 1.22, "percent_on_the_guest": 11}}, "-1": {"is_settled": false, "nearest_atoms_Å": {"O": [2.33, 2.33, 2.34, 2.34, 2.35, 2.35]}, "guest_off_its_site_Å": 0.01, "largest_move_of_a_host_atom_Å": 0.06, "the_cell's_moment_μB": 0, "highest_filled_orbital": {"eV": 0.29, "percent_on_the_guest": 7}, "lowest_empty_orbital": {"eV": 5.77, "percent_on_the_guest": 6}}}}, "DD-RSH-CAM": {"moments_and_shares": "Hirshfeld's and Voronoi's, in our DFT code", "nearest_atoms_of_the_replaced_atom_Å": {"O": [2.28, 2.28, 2.28, 2.28, 2.28, 2.28]}, "by_charge": {"+1": {"is_settled": false, "nearest_atoms_Å": {"O": [2.19, 2.2, 2.21, 2.28, 2.6, 2.62]}, "guest_off_its_site_Å": 0.31, "largest_move_of_a_host_atom_Å": 0.16, "the_cell's_moment_μB": 2, "moment_on_the_guest_μB": 0.02, "highest_filled_orbital": {"eV": 0.14, "percent_on_the_guest": 6}, "lowest_empty_orbital": {"eV": 3.52, "percent_on_the_guest": 4}}, "-1": {"is_settled": false, "nearest_atoms_Å": {"O": [2.32, 2.33, 2.33, 2.34, 2.34, 2.34]}, "guest_off_its_site_Å": 0.01, "largest_move_of_a_host_atom_Å": 0.06, "the_cell's_moment_μB": 0, "highest_filled_orbital": {"eV": 0.32, "percent_on_the_guest": 6}, "lowest_empty_orbital": {"eV": 7.09, "percent_on_the_guest": 5}}, "-3": {"is_settled": false, "nearest_atoms_Å": {"O": [2.63, 2.63, 2.63, 2.84, 2.84, 2.84]}, "guest_off_its_site_Å": 0.77, "largest_move_of_a_host_atom_Å": 0.59, "the_cell's_moment_μB": 0, "highest_filled_orbital": {"eV": 4.12, "percent_on_the_guest": 42}, "lowest_empty_orbital": {"eV": 7.31, "percent_on_the_guest": 3}}}}}, "structure": {"host": {"relaxed_in": "r²SCAN", "relaxed_by": "VASP 6.6.1", "cell": {"a": 10.599}, "sites": [["Dy", "8a", 0, 0, 0], ["Dy", "24d", 0.2823, 0, 0.25], ["O", "48e", 0.0986, 0.1412, 0.6295]], "starting_structure": "a calculated one from the Materials Project"}, "defect_in_r²SCAN": {"supercell_vectors_Å": [[0.0, 0.0, -10.599], [0.0, 10.599, 0.0], [10.599, 0.0, 0.0]], "the_16_nearest_atoms_from_the_guest_by_charge_Å": {"+1, not settled": [["O", 1.37, -1.04, 1.48], ["O", -1.49, -1.37, 1.04], ["O", 1.48, 1.37, -1.04], ["O", -1.38, 1.04, -1.48], ["O", 1.04, -1.49, -1.38], ["O", -1.04, 1.49, 1.37], ["Dy", 0.0, -2.66, 2.31], ["Dy", -0.01, 2.66, -2.31], ["Dy", 2.31, 0.0, -2.66], ["Dy", -2.31, -0.01, 2.66], ["Dy", 2.66, -2.31, -0.01], ["Dy", -2.66, 2.31, 0.01], ["Dy", 3.0, 0.02, 2.66], ["Dy", 2.66, 3.0, 0.02], ["Dy", 0.02, 2.66, 3.0], ["Dy", -3.0, -0.02, -2.66]], "-1, not settled": [["O", 1.55, 1.4, -1.11], ["O", 1.41, -1.11, 1.55], ["O", -1.11, 1.55, 1.41], ["O", -1.42, 1.09, -1.57], ["O", -1.57, -1.42, 1.09], ["O", 1.1, -1.57, -1.43], ["Dy", 0.0, 2.62, -2.3], ["Dy", -2.3, 0.0, 2.62], ["Dy", -2.64, 2.29, -0.01], ["Dy", -0.01, -2.64, 2.28], ["Dy", 2.29, -0.02, -2.64], ["Dy", 2.63, -2.31, 0.0], ["Dy", -0.01, 2.63, 2.98], ["Dy", 2.98, -0.01, 2.63], ["Dy", 2.64, 2.98, -0.01], ["Dy", -2.99, -0.01, -2.65]], "-3, not settled": [["O", -1.93, 1.4, 1.14], ["O", 1.4, 1.14, -1.93], ["O", 1.14, -1.93, 1.4], ["O", -1.92, 0.73, -2.09], ["O", -2.09, -1.92, 0.73], ["O", 0.74, -2.09, -1.92], ["Dy", -0.45, 2.14, 2.5], ["Dy", 2.15, 2.49, -0.46], ["Dy", 2.5, -0.46, 2.15], ["O", 0.56, 3.37, 0.93], ["O", 0.93, 0.55, 3.37], ["O", 3.37, 0.92, 0.55], ["Dy", -0.43, 2.14, -2.79], ["Dy", -2.79, -0.43, 2.15], ["Dy", 2.15, -2.8, -0.43], ["Dy", -3.14, 1.87, -0.53]]}}}, "notes": {"on all the methods": ["Charges from +1 to −3 were calculated, in a supercell of 80 atoms whose images lie 10.6 Å apart. There, at one mean-value k-point, away from Γ, VASP relaxed 102 defect structures with PBEsol, and then, with r²SCAN, the best at each charge that the defect held. A relaxation stops, often at its first step in the second functional, once it is predicted to gain under 4 meV more in the first or 8 meV in the second (16 after its first step), and that gain is counted. One that runs out of steps may have up to 50 meV left. The size correction (after Kumagai and Oba) uses a static permittivity of 12.7. Of the structures in PBEsol, 28 began from random distortions on the reported site, at charges of +1, 0, −1, −2 and −3. Where PBEsol left other forms near the best there, the lowest few were relaxed in r²SCAN too. Next, two in PBEsol began from the best structure of a nearby charge. Last, at +1, eight in PBEsol began with two of the host's O atoms joined. That stage found no clearly lower state that is counted. Each of two sites of Dy had its own search through the charges. The numbers here are for the site Dy1, on which the defect costs least in PBEsol at a charge of −1.", "The levels on the other site are only for information, and are from r²SCAN's energies in the first supercell, counted from HSE06's valence-band top. On Dy2 it costs 0.07 eV more in mid-gap, and has (+3/+1) at 0.40 eV; (+1/0) unsettled at 0.80 eV; (0/−1) at 1.16 eV.", "Only the nearest neighbours are listed, so longer bonds may be left out.", "An element's sites are numbered in the order in which the structure lists them.", "Every value leaves out spin–orbit coupling, which in r²SCAN narrows the host's gap by 0.02 eV (0%).", "The host was relaxed with its symmetry kept. On a coarser k-mesh that both codes took, VASP's gap with the supercell's PAW files differs from our DFT code's in HSE06 by +0.041 eV (+0.7%), and in DD-RSH-CAM by +0.044 eV (+0.7%). The conduction-band bottom is set by our DFT code's gap, so depths below it from VASP's cells would change by as much against VASP's own.", "DD-RSH-CAM's share of exact exchange comes from the electronic permittivity in r²SCAN, and wasn't made self-consistent. Fitted to the screening in the random-phase approximation on r²SCAN's bands, its inverse range is 1.41 Å⁻¹.", "The search can still miss a lower structure. In 91 settled defects of a random sample, twelve further random starting structures at each charge that they held lowered the least energy at some Fermi level by over 0.1 eV in 11, in r²SCAN's first supercell. The median of those falls was 0.4 eV (17% of the gap), and the largest 1.9 eV. Counting unstable charges too, 27 of 424 states fell by over 0.1 eV. This record's values include no such further random structures.", "Our DFT code ran the hybrids, and any G₀W₀, on VASP's lattice, where its own r²SCAN has this crystal under a pressure of 3.3 GPa. ", "To scale any error here, 0.1 eV is 1.8% of this crystal's gap in HSE06. The tests and other runs of ours that the methods' notes cite mostly used earlier builds of the programs."], "on r²SCAN": ["Aligned by the mean electrostatic potential, HSE06's valence-band top lies 0.75 eV below r²SCAN's, and its conduction-band bottom 0.18 eV above r²SCAN's, whose gap is 4.52 eV with the supercell's settings. The 4f electrons of Dy are held in the core, so any band edge, level or trapping that they would bring is left out. Unless it is said below, a deep level stays put while those edges move, so its depth changes by that edge's shift.", "With r²SCAN, VASP also relaxed the states that are stable or nearly so in a larger supercell, of 160 atoms whose images lie 15.0 Å apart, and corrected them likewise. That changed their energies by +0.02 eV at +1, 0.00 eV at −1, −0.04 eV at −2 and −0.16 eV at −3. The results include those changes, while the structures are the first cell's. Any other charge takes the change of the nearest one that was repeated. Counting from the valence-band top, the first cell alone gave (+1/−1) unsettled at 1.00 eV; (−1/−3) at 5.42 eV.", "The level (0/−1) isn't settled: at a charge of 0, the search for a trapped hole found, as its lowest, one that has at most a quarter of its orbital on any one atom, and whose depth this method can't give. Such a carrier can still be a small polaron that one atom shares with its neighbours. By r²SCAN or r²SCAN+rVV10, with the self-interaction taken out, most that we examined had over two thirds of their orbital on seven atoms. The level (−1/−3) takes more than one electron at once (negative U), and there the charge −2 lies 0.32 eV higher.", "At a charge of −1, it has 6 O at 2.36 to 2.39 Å, where Dy had 6 O at 2.28 Å. At a charge of +1, with two unpaired electrons and 74% of the atoms' spin on six O and one Cd, it has 6 O at 2.28 Å, where Dy had 6 O at 2.28 Å. At a charge of −3, it has 6 O at 2.64 to 2.94 Å, where Dy had 6 O at 2.28 Å, and lies 0.8 Å off the site.", "That near the conduction-band bottom, and at so high a charge, (−1/−3) may not lie in the gap at all, given the error of the correction for the cell's size.", "These further numbers aren't settled. A state at a charge of 0 isn't counted, since a carrier might trap itself more deeply. If it is counted, then by r²SCAN's own states, at +1, 0, −1, −2 and −3, (+1/0) lies 0.90 eV above the valence-band top, and (0/−1) lies 1.08 eV above the valence-band top. At a charge of 0 the search for a trapped hole found one that is bound by 1.07 eV, but only 18% of it lies on its leading atom. The distortion that traps the hole costs 0.67 eV, so that its light would peak at 3.71 eV.", "At a charge of +1, but for the move of the valence-band top to HSE06's, holes are bound hardly more deeply than in the perfect crystal, if at all, and may lie on the host. So that charge isn't counted. Whether a charge more positive than 0 is stable isn't known, since that turns on an energy that this method can't give.", "These numbers aren't settled, and are only for information. The charges that came out stable are +1, −1 and −3. With the Fermi level at the valence-band top, the formation energy came out at 1.02 eV at a charge of +1 and 2.82 eV or less at 0. A bound isn't a run's energy, but that of the next charge with a weakly bound carrier added. Counted from the valence-band top, the runs put the level (+1/−1) at 0.99 eV.", "O₂ is taken as no richer than at 1000 K and 1 bar, and all else is at 0 K. With the Fermi level less than 2.45 eV below the conduction-band bottom its energy is below zero, so it would form until it had pushed the Fermi level back.", "The level (−1/−3) lies inside r²SCAN's own conduction band, and would leave the gap if it moved with that edge to HSE06's. HSE06 often makes so wide a gap too narrow, by a few tenths of an eV or, in the widest, by over 2 eV, so levels may lie further from one edge or both than is given, and one just inside the true gap may be missed. The edges' error also passes into the formation energies of charged states, and of those with a shallow or localised carrier.", "The chemical potentials rest on energies at 0 K in r²SCAN, by our DFT code, of the elements, the host and any competing phases, each relaxed within its symmetry and searched for lower magnetic states in small cells. Those phases were picked from lists of known and predicted crystals by earlier calculations and learned potentials' estimates, so one may have been missed. Unmeasured cells that seem to be only the host with a little of the guest weren't counted.", "In our DFT code's runs too the 4f electrons of Dy were held in the core, which can put a potential that is counted from the metal some tenths of an eV off.", "Between the charges +1 and −1 this Cd's Bader charge changes by only 0.11 e, so the carriers that make that difference probably lie mostly on the host's atoms."], "on HSE06": ["Our DFT code then relaxed the perfect cell and six of the defect's structures in HSE06, on the same lattice. The perfect cell's atoms hardly moved. The valence-band top and the gap of 5.46 eV are HSE06's by our DFT code for the crystal's own cell, whose atoms were relaxed likewise, but on a k-mesh and with its symmetry kept. That widened the gap by 0.01 eV. The 4f electrons of Dy are held in the core, so any band edge, level or trapping that they would bring is left out.", "The study in r²SCAN has these doubts. At a charge of +1, but for the move of the valence-band top to HSE06's, holes are bound hardly more deeply than in the perfect crystal, if at all, and may lie on the host. So that charge isn't counted. Whether a charge more positive than 0 is stable isn't known, since that turns on an energy that this method can't give. The hybrid started only from its structures and what those became in the other hybrid, so a level beside a charge of +1 isn't settled here either.", "At each structure's end our DFT code searched for a lower electronic state, with the net spin free. The atoms were held in that search, so it can miss a state that is lower only once they have moved. For the states that count it found none more than 0.03 eV lower.", "At a charge of +1 the defect was also relaxed from the structure and spin that it has in DD-RSH-CAM, which gave no clearly lower state that it holds tightly.", "With r²SCAN, VASP also relaxed the states that are stable or nearly so in a larger supercell, of 160 atoms whose images lie 15.0 Å apart, and corrected them likewise. That changed their energies by +0.02 eV at +1, 0.00 eV at −1, −0.04 eV at −2 and −0.16 eV at −3. HSE06 wasn't run in that cell, and its energies at those charges are given the same changes. Any other charge takes the change of the nearest one that was repeated.", "As the Fermi level rises through the gap, the defect's charge seems to go from +1 to −1. (+1/−1) isn't settled: at a charge of 0, the search for a trapped hole found, as its lowest, one that has at most a quarter of its orbital on any one atom, and whose depth this method can't give. Such a carrier can still be a small polaron that one atom shares with its neighbours. By r²SCAN or r²SCAN+rVV10, with the self-interaction taken out, most that we examined had over two thirds of their orbital on seven atoms. Whatever that state's energy, the charges +1 and −1 cross 0.69 eV above the valence-band top and 4.78 eV below the conduction-band bottom, so the acceptor level is at least that deep. The charge of +1 may not be stable at all, since the state at a charge of 0 may lie lower.", "Counting from the valence-band top, the study from r²SCAN's energies, in HSE06's gap of 5.45 eV on r²SCAN's structure, has (+1/−1) unsettled at 0.99 eV; (−1/−3) at 5.35 eV. Not all of that study's levels are settled.", "At a charge of −1, it has 6 O at 2.34 Å, where Dy had 6 O at 2.28 Å. At a charge of +1, with two unpaired electrons and 90% of the atoms' spin on six O and one Cd, it has 6 O at 2.21 Å, where Dy had 6 O at 2.28 Å.", "At a charge of −3 it can rearrange, but the best such structure that was found misses being stable by 0.01 eV where it comes nearest: it has 6 O at 2.64 to 2.87 Å, where Dy had 6 O at 2.28 Å, and lies 0.8 Å off the site.", "The defect's own relaxation in HSE06 gained 0.09 eV at +1, 0.03 eV at −1, 0.04 eV at −2 and 0.03 eV at −3.", "These further numbers aren't settled. A state at a charge of 0 isn't counted, since a carrier is held only weakly or loosely, and a distortion that wasn't calculated might trap it. If it is counted, then by HSE06's own states, at +1, 0, −1, −2 and −3, (+1/0) lies 0.59 eV above the valence-band top, and (0/−1) lies 0.78 eV above the valence-band top.", "HSE06 often makes so wide a gap too narrow, by a few tenths of an eV or, in the widest, by over 2 eV, so levels may lie further from one edge or both than is given, and one just inside the true gap may be missed."], "on DD-RSH-CAM": ["Our DFT code then relaxed the perfect cell and six of the defect's structures in DD-RSH-CAM, on the same lattice. The perfect cell's atoms hardly moved. The valence-band top and the gap of 6.73 eV are DD-RSH-CAM's by our DFT code for the crystal's own cell, whose atoms were relaxed likewise, but on a k-mesh and with its symmetry kept. That narrowed the gap by 0.01 eV. The 4f electrons of Dy are held in the core, so any band edge, level or trapping that they would bring is left out. DD-RSH-CAM's share of exact exchange falls from 100% at short range to 25% at long range, which is the inverse of the crystal's electronic permittivity, and is half way between at 0.3 Å.", "The study in r²SCAN has these doubts. At a charge of +1, but for the move of the valence-band top to HSE06's, holes are bound hardly more deeply than in the perfect crystal, if at all, and may lie on the host. So that charge isn't counted. Whether a charge more positive than 0 is stable isn't known, since that turns on an energy that this method can't give. The hybrid started only from its structures and what those became in the other hybrid, so a level beside a charge of +1 isn't settled here either.", "At each structure's end our DFT code searched for a lower electronic state, with the net spin free. The atoms were held in that search, so it can miss a state that is lower only once they have moved. For the states that count it found none more than 0.03 eV lower.", "At a charge of +1 the defect was also relaxed from the structure and spin that it has in HSE06, which gave no clearly lower state that it holds tightly.", "With r²SCAN, VASP also relaxed the states that are stable or nearly so in a larger supercell, of 160 atoms whose images lie 15.0 Å apart, and corrected them likewise. That changed their energies by +0.02 eV at +1, 0.00 eV at −1, −0.04 eV at −2 and −0.16 eV at −3. DD-RSH-CAM wasn't run in that cell, and its energies at those charges are given the same changes. Any other charge takes the change of the nearest one that was repeated.", "As the Fermi level rises through the gap, the defect's charge seems to go from +1 to −1, then −3. (+1/−1) isn't settled: at a charge of 0, the search for a trapped hole found, as its lowest, one that has at most a quarter of its orbital on any one atom, and whose depth this method can't give. Such a carrier can still be a small polaron that one atom shares with its neighbours. By r²SCAN or r²SCAN+rVV10, with the self-interaction taken out, most that we examined had over two thirds of their orbital on seven atoms. Whatever that state's energy, the charges +1 and −1 cross 1.71 eV above the valence-band top and 5.02 eV below the conduction-band bottom, so the acceptor level is at least that deep. The charge of +1 may not be stable at all, since the state at a charge of 0 may lie lower. (−1/−3) lies 6.52 eV above the valence-band top and 0.21 eV below the conduction-band bottom. It takes more than one electron at once (negative U), and there the charge −2 lies 0.31 eV higher.", "Counting from the valence-band top, the study from r²SCAN's energies, in HSE06's gap of 5.5 eV, has (+1/−1) unsettled at 0.99 eV; (−1/−3) at 5.35 eV. That puts (−1/−3) 0.11 eV below HSE06's conduction-band bottom. Not all of that study's levels are settled.", "At a charge of −1, it has 6 O at 2.33 Å, where Dy had 6 O at 2.28 Å. At a charge of +1, with two unpaired electrons and 83% of the atoms' spin on two O, it has 6 O at 2.19 to 2.62 Å, where Dy had 6 O at 2.28 Å, and lies 0.3 Å off the site. At a charge of −3, it has 6 O at 2.63 to 2.84 Å, where Dy had 6 O at 2.28 Å, and lies 0.8 Å off the site.", "The defect's own relaxation in DD-RSH-CAM gained 0.61 eV at +1, 0.04 eV at −1, 0.07 eV at −2 and 0.03 eV at −3.", "That near the conduction-band bottom, and at so high a charge, (−1/−3) may not lie in the gap at all, given the error of the correction for the cell's size.", "These further numbers aren't settled. A state at a charge of 0 isn't counted, since a carrier is held only weakly or loosely, and a distortion that wasn't calculated might trap it. If it is counted, then by DD-RSH-CAM's own states, at +1, 0, −1, −2 and −3, (+1/0) lies 1.58 eV above the valence-band top, and (0/−1) lies 1.83 eV above the valence-band top.", "In our tests on oxides of Zn, Cd or main-group metals, DD-RSH-CAM's gap was usually wider than the measured one, in nine of them by 0.7 eV on average. So this gap may be too wide, and levels may lie nearer one edge or both than is given.", "The search can miss holes that are trapped on separate anions, and the hybrid was given a further start for them only where its notes say so, on one choice of atoms. So a state with several holes may lie lower than any here, by some tenths of an eV or more, which would move or add levels on the valence band's side."]}, "run_times": ["HSE06 single point, with a search for lower states, in our DFT code (80 atoms): 390 s on 8 vCPUs (AMD EPYC).", "HSE06 relaxation, with a search for lower states, in our DFT code, 7 runs (80 atoms): 262 to 4,629 s each on 8 vCPUs (AMD EPYC, Intel Xeon).", "HSE06 band edges of the host in our DFT code (40 atoms): 62 s on 16 vCPUs (AMD EPYC).", "HSE06 relaxation of the host's own cell in our DFT code (40 atoms): 125 s on 8 vCPUs (AMD EPYC).", "HSE06 band edges of the host in our DFT code (40 atoms): 200 s on 8 vCPUs (Intel Xeon).", "DD-RSH-CAM single point, with a search for lower states, in our DFT code (80 atoms): 574 s on 8 vCPUs (AMD EPYC).", "DD-RSH-CAM relaxation, with a search for lower states, in our DFT code, 7 runs (80 atoms): 232 to 12,982 s each on 8 vCPUs (AMD EPYC, Intel Xeon).", "DD-RSH-CAM band edges of the host in our DFT code (40 atoms): 78 s on 16 vCPUs (AMD EPYC).", "DD-RSH-CAM relaxation of the host's own cell in our DFT code (40 atoms): 244 s on 8 vCPUs (AMD EPYC).", "DD-RSH-CAM band edges of the host in our DFT code (40 atoms): 572 s on 8 vCPUs (Intel Xeon).", "HSE06 single point of a reference in our DFT code, 2 runs (2 atoms): 31 to 36 s each on 8 vCPUs (AMD EPYC).", "r²SCAN single point, with a search for lower states, in our DFT code, 4 runs (80 atoms): 58 to 210 s each on 8 vCPUs (AMD EPYC).", "r²SCAN single point of a reference in our DFT code, 2 runs (2 atoms): 3 to 4 s each on 8 vCPUs (AMD EPYC)."]}